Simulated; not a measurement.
{"formula": "InAlS2", "space_group": "C2/c", "property": "band gap", "method": {"name": "HSE06, without phonons or spin–orbit coupling, but for the values that name the coupling", "program": "dft", "known_error": "In our tests on 27 semiconductors to which it gave under 1 eV, HSE06 missed the measured gap by 0.2 eV on average."}, "notes": ["HSE06's band edges were sought on its k-mesh, at points where the ground state's bands lie at or near their edges, and where its own levels pointed to a narrower gap. So a place that symmetry doesn't fix is usually taken from those bands, and is only rough.", "Coordinates of k are in the reciprocal axes of the conventional cell."], "structure": {"cell": {"a": 9.876, "b": 8.133, "c": 5.87, "beta": 126.24}, "sites": [["In", "4e", 0, 0.0687, 0.25], ["Al", "4e", 0, 0.5109, 0.25], ["S", "8f", 0.1513, 0.3492, 0.64]], "relaxed_in": "r²SCAN+rVV10", "starting_structure": "a calculated one from the Alexandria database"}, "values": {"band_gap_eV": 0.94, "gap_type": "indirect", "valence_top_at": "near k = (0.39, 0, −0.35)", "conduction_bottom_at": "zone-boundary point k = (0, 1, 0)", "least_direct_gap_eV": 1.17, "least_direct_gap_at": "near k = (0, 0.92, 0)", "band_gap_with_spin_orbit_eV": 0.92}, "ground_state": {"method": "r²SCAN+rVV10", "program": "dft", "energy_above_hull_meV_per_atom": 62, "band_gap_eV": 0.66, "magnetic_order": "none"}, "notes_on_the_results": {"notes": ["The gap with spin–orbit coupling is HSE06's, less the 0.02 eV that the coupling takes from the gap in r²SCAN on this structure.", "The remaining notes are on the crystal's structure and ground state.", "The crystal's relaxation began in space group P-1 with 8 atoms in the primitive cell, and ended within 0.03 Å of the higher symmetry of space group C2/c.", "The crystal lies 62 meV per atom above another structure of this formula, one from OQMD in space group I4/mcm."]}, "run_times": {"this_property": ["HSE06 single point with band energies (8 atoms, 5×5×5 k-mesh, bands at 8 k-points): 22 s on 16 vCPUs (AMD EPYC).", "r²SCAN single point (8 atoms, 4×4×4 k-mesh): 7 s on 4 vCPUs (Intel Xeon).", "r²SCAN single point (8 atoms, 252 k-points): 7 s on 16 vCPUs (AMD EPYC).", "r²SCAN single point with band energies, 2 runs (8 atoms, 150 k-points): 7 s (bands at 83 k-points) and 10 s (bands at 422 k-points) on 16 vCPUs (AMD EPYC).", "r²SCAN single point with band energies (8 atoms, 150 k-points, bands at 30 k-points): 11 s on 4 vCPUs (AMD EPYC).", "r²SCAN+SOC single point with band energies (8 atoms, 120 k-points, with a search for the band edges over many further k-points): 12 s on 16 vCPUs (AMD EPYC).", "Together these used 17 vCPU-minutes.", "Of these, the runs added for a study of the band edges with spin–orbit coupling (methods run: r²SCAN, r²SCAN+SOC) used 11 vCPU-minutes.", "A calculation may also rest on runs that weren't added for it."]}}